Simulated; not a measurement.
{"formula": "Ge2SeS", "space_group": "R3m", "property": "vacancy", "of": {"defect": "S vacancy", "charge": 0}, "method": {"name": "r²SCAN+rVV10 supercell, relaxed in a fixed cell", "program": "dft", "known_error": "In 25 pure metals the vacancy's energy was 0.3 eV from the measured one on average and up to 1.1 eV off, and five vacancies other than O's in compounds with a gap were 0.2 to 1.1 eV too low; no alloy or metallic compound was checked, and of magnetic compounds only two oxides, whose O vacancies were 0.3 and 0.9 eV too high."}, "notes": ["It is in a supercell of 64 atoms that repeats every 12.2 Å.", "In the compound the chemical potential of S is at most its element's, and wherever it is lower, the vacancy costs less by as much.", "Only the neutral defect was calculated, though in a crystal with a gap a charged one may cost less."], "caution": "The crystal's structure or ground state is in some doubt; see the notes after the results.", "structure": {"cell": {"a": 3.591, "c": 26.787}, "sites": [["Ge", "3a", 0, 0, 0], ["Ge", "3a", 0, 0, 0.164], ["Se", "3a", 0, 0, 0.5513], ["S", "3a", 0, 0, 0.3819]], "relaxed_in": "r²SCAN+rVV10", "starting_structure": "a calculated one from the Alexandria database"}, "values": {"formation_energy_with_its_atom_put_in_its_element_eV": 2.53, "the_same_with_no_atom_moved_eV": 2.77, "element_as": "orthorhombic S₈ (space group Fddd)", "change_of_net_moment_muB": 0.0}, "ground_state": {"method": "r²SCAN+rVV10", "program": "dft", "energy_above_hull_meV_per_atom": 96, "magnetic_order": "none"}, "notes_on_the_results": {"notes": ["Relaxing moves the nearest atoms: 3 Ge by 0.61 Å inwards. The distances that shorten by 0.4 Å or more, to under 3.6 Å, are 3 Ge–Ge from 3.59 to 2.85 Å.", "The crystal's gap in r²SCAN+rVV10 is 0.38 eV, and the vacancy leaves no level deep in it, and no free electrons or holes. Its filled levels lie in the valence band or near it, so any electrons that it frees lie that low, which doesn't rule out a deep donor.", "A learned potential (PET-OMat) gave DFT its first guess. It also pushed the atoms around this vacancy to look for other minima, and the lowest that it reached in that way led DFT to the same energy as another starting structure. From the undistorted crystal, DFT reached the same energy.", "The remaining notes are on the crystal's structure and ground state.", "Another structure of this formula, one from the Materials Project in space group Pmc2_1, lies 65 meV per atom below the crystal.", "In r²SCAN+rVV10, a gap as narrow as this crystal's is often half the real one, or less."]}, "run_times": {"this_property": ["The learned potential PET-OMat, relaxations of a supercell with a vacancy (63 atoms, 1 defect position): 66 s on 16 vCPUs (AMD EPYC).", "r²SCAN+rVV10 relaxation in a fixed cell, 4 runs (9 k-points): from 57 s (63 atoms, 9 steps) to 1.7 min (63 atoms, 10 steps) on 16 vCPUs (AMD EPYC), summing to 4.9 min.", "r²SCAN+rVV10 single point, 8 runs (63 atoms): from 26 s (9 k-points) to 78 s (9 k-points, spin-polarised) on 16 vCPUs, summing to 6.4 min.", "r²SCAN+rVV10 single point, 2 runs (4 atoms): 7 s (144 k-points) and 9 s (432 k-points) on 4 vCPUs (AMD EPYC).", "Together these used 3.3 vCPU-hours.", "Its runs, timed or not, include those on the perfect crystal, but not any shared ones behind its element's energy."]}}